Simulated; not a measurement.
{"material": "amorphous Ga₀.₇Ta₀.₃O₁.₈ on GaN", "family": "amorphous insulators on GaN and silicon carbide", "design": {"channel": "GaN", "host": "Ga", "guest": "Ta", "share": 0.3, "nitrogen": 0}, "what": "one periodic stack of amorphous Ga₀.₇Ta₀.₃O₁.₈ and GaN(0001), with two interfaces", "formula": "Ga148Ta12H18N120O81", "method": "Quenched from the melt with the learned potential PET-MAD, and partly relaxed in r²SCAN with the channel's inner planes held. The barriers use this stack's line-up, HSE06 edges for the channel, and dielectric-dependent PBE0 edges for the vibrating glass. The channel is two mirrored halves, whose backs are capped with hydrogen and face each other across a gap.", "check_against_measurements": {"summary": "Barriers for holes were compared with 18 photoemission values from three groups, mostly of simple oxides on GaN. A change of insulator within one group's values was 0.63 eV off, against 1.03 eV for predicting no change, but among the metal oxides alone it was hardly better than predicting no change. Barriers for electrons failed the same check (1.6 eV off, no better than no change), and oxynitrides, the interface's own dipole and the other properties are unchecked.", "properties": {"barrier for holes": {"bar": "missed, with an error in a change of 0.63 eV, where 0.5 was allowed and predicting no change gives 1.03", "least_change_taken_as_resolved": "0.65 eV"}}, "failed": {"barrier for electrons": "an error in a change of 1.63 eV, against a bar of 0.50 and 1.60 for predicting no change"}}, "caveats": ["The hybrid's gaps of these glasses can miss those of real films by about 2 eV either way. Silica's is 9.9 eV against a measured 8.9 (Afanas'ev and Stesmans, 2000), and MgO's barriers on GaN are 2.3 eV for holes and 0.1 for electrons, against a measured 1.2 and 2.8 (Supardan and colleagues, 2019)."], "caution": "Some of these results are doubtful; see the notes after them.", "against_photoemission": "This very pair wasn't compared. In the check's Ga₂O₃ on GaN, the insulator's conduction edge over the channel's valence edge is 0.38 eV below one group's measured value, and the barrier for holes is within 0.1 eV of one group's measured value. This design may miss by another amount.", "quench_ps": 14.1, "barriers_ev": {"electrons": 1.325, "holes": 1.173}, "r2scan_gap_at_one_k_point_ev": 2.333, "largest_force_left_ev_angstrom": 0.066, "structure_from_learned_potential": {"lattice_angstrom": [[9.567, 5.524, 0.0], [-9.567, 5.524, 0.0], [0.0, 0.0, 45.99]], "sites_fractional": [["Ga", 0.9975, 0.4973, 0.609], ["Ga", 0.1646, 0.8303, 0.6117], ["Ga", 0.0025, 0.0048, 0.609], ["Ga", 0.1655, 0.3323, 0.6083], ["Ga", 0.3304, 0.6643, 0.6081], ["Ga", 0.3304, 0.168, 0.6115], ["Ga", 0.4988, 0.4994, 0.6083], ["Ga", 0.6659, 0.8305, 0.6137], ["Ga", 0.4952, 0.9946, 0.6126], ["Ga", 0.6594, 0.328, 0.6088], ["Ga", 0.835, 0.6639, 0.6098], ["Ga", 0.8269, 0.1646, 0.608], ["N", 0.1626, 0.6648, 0.5954], ["N", 0.3306, 0.999, 0.5982], ["N", 0.1672, 0.1671, 0.5951], ["N", 0.3319, 0.499, 0.5954], ["N", 0.5025, 0.8325, 0.5972], ["N", 0.4952, 0.3309, 0.595], ["N", 0.6688, 0.6677, 0.5969], ["N", 0.83, 0.9971, 0.5969], ["N", 0.6574, 0.1602, 0.5955], ["N", 0.8292, 0.4955, 0.5964], ["N", 0.0007, 0.8342, 0.5964], ["N", 0.9974, 0.3319, 0.5952], ["Ga", 0.1659, 0.6667, 0.5534], ["Ga", 0.3331, 1.0, 0.5548], ["Ga", 0.1672, 0.1665, 0.5532], ["Ga", 0.3332, 0.4999, 0.5531], ["Ga", 0.5017, 0.8344, 0.5544], ["Ga", 0.4989, 0.3325, 0.5533], ["Ga", 0.6675, 0.668, 0.5541], ["Ga", 0.8324, 0.9988, 0.5541], ["Ga", 0.6645, 0.1652, 0.5535], ["Ga", 0.8325, 0.4993, 0.5536], ["Ga", 0.0008, 0.8335, 0.5539], ["Ga", 0.9997, 0.3332, 0.5531], ["N", 0.0, 0.5, 0.5397], ["N", 0.1667, 0.8333, 0.5397], ["N", 0.0, 0.0, 0.5397], ["N", 0.1667, 0.3333, 0.5397], ["N", 0.3333, 0.6667, 0.5397], ["N", 0.3333, 0.1667, 0.5397], ["N", 0.5, 0.5, 0.5397], ["N", 0.6667, 0.8333, 0.5397], ["N", 0.5, 0.0, 0.5397], ["N", 0.6667, 0.3333, 0.5397], ["N", 0.8333, 0.6667, 0.5397], ["N", 0.8333, 0.1667, 0.5397], ["Ga", 0.0, 0.5, 0.4971], ["Ga", 0.1667, 0.8333, 0.4971], ["Ga", 0.0, 0.0, 0.4971], ["Ga", 0.1667, 0.3333, 0.4971], ["Ga", 0.3333, 0.6667, 0.4971], ["Ga", 0.3333, 0.1667, 0.4971], ["Ga", 0.5, 0.5, 0.4971], ["Ga", 0.6667, 0.8333, 0.4971], ["Ga", 0.5, 0.0, 0.4971], ["Ga", 0.6667, 0.3333, 0.4971], ["Ga", 0.8333, 0.6667, 0.4971], ["Ga", 0.8333, 0.1667, 0.4971], ["N", 0.1667, 0.6667, 0.4832], ["N", 0.3333, 1.0, 0.4832], ["N", 0.1667, 0.1667, 0.4832], ["N", 0.3333, 0.5, 0.4832], ["N", 0.5, 0.8333, 0.4832], ["N", 0.5, 0.3333, 0.4832], ["N", 0.6667, 0.6667, 0.4832], ["N", 0.8333, 1.0, 0.4832], ["N", 0.6667, 0.1667, 0.4832], ["N", 0.8333, 0.5, 0.4832], ["N", 0.0, 0.8333, 0.4832], ["N", 1.0, 0.3333, 0.4832], ["Ga", 0.1667, 0.6667, 0.4407], ["Ga", 0.3333, 1.0, 0.4407], ["Ga", 0.1667, 0.1667, 0.4407], ["Ga", 0.3333, 0.5, 0.4407], ["Ga", 0.5, 0.8333, 0.4407], ["Ga", 0.5, 0.3333, 0.4407], ["Ga", 0.6667, 0.6667, 0.4407], ["Ga", 0.8333, 1.0, 0.4407], ["Ga", 0.6667, 0.1667, 0.4407], ["Ga", 0.8333, 0.5, 0.4407], ["Ga", 0.0, 0.8333, 0.4407], ["Ga", 1.0, 0.3333, 0.4407], ["N", 0.0, 0.5, 0.4267], ["N", 0.1667, 0.8333, 0.4267], ["N", 0.0, 0.0, 0.4267], ["N", 0.1667, 0.3333, 0.4267], ["N", 0.3333, 0.6667, 0.4267], ["N", 0.3333, 0.1667, 0.4267], ["N", 0.5, 0.5, 0.4267], ["N", 0.6667, 0.8333, 0.4267], ["N", 0.5, 0.0, 0.4267], ["N", 0.6667, 0.3333, 0.4267], ["N", 0.8333, 0.6667, 0.4267], ["N", 0.8333, 0.1667, 0.4267], ["Ga", 0.0, 0.5, 0.3842], ["Ga", 0.1667, 0.8333, 0.3842], ["Ga", 0.0, 0.0, 0.3842], ["Ga", 0.1667, 0.3333, 0.3842], ["Ga", 0.3333, 0.6667, 0.3842], ["Ga", 0.3333, 0.1667, 0.3842], ["Ga", 0.5, 0.5, 0.3842], ["Ga", 0.6667, 0.8333, 0.3842], ["Ga", 0.5, 0.0, 0.3842], ["Ga", 0.6667, 0.3333, 0.3842], ["Ga", 0.8333, 0.6667, 0.3842], ["Ga", 0.8333, 0.1667, 0.3842], ["N", 0.1667, 0.6667, 0.3703], ["N", 0.3333, 1.0, 0.3703], ["N", 0.1667, 0.1667, 0.3703], ["N", 0.3333, 0.5, 0.3703], ["N", 0.5, 0.8333, 0.3703], ["N", 0.5, 0.3333, 0.3703], ["N", 0.6667, 0.6667, 0.3703], ["N", 0.8333, 1.0, 0.3703], ["N", 0.6667, 0.1667, 0.3703], ["N", 0.8333, 0.5, 0.3703], ["N", 0.0, 0.8333, 0.3703], ["N", 1.0, 0.3333, 0.3703], ["H", 0.3333, 1.0, 0.3481], ["H", 0.1667, 0.1667, 0.3481], ["H", 0.3333, 0.5, 0.3481], ["H", 0.5, 0.8333, 0.3481], ["H", 0.6667, 0.6667, 0.3481], ["H", 0.6667, 0.1667, 0.3481], ["H", 0.8333, 0.5, 0.3481], ["H", 0.0, 0.8333, 0.3481], ["H", 1.0, 0.3333, 0.3481], ["Ga", 0.0063, 0.5064, 0.9985], ["Ga", 0.1724, 0.8392, 0.0006], ["Ga", 0.9996, 0.9983, 0.0011], ["Ga", 0.1701, 0.3319, 0.9983], ["Ga", 0.3369, 0.6669, 0.9993], ["Ga", 0.3415, 0.1705, 0.0], ["Ga", 0.5027, 0.5067, 0.0005], ["Ga", 0.6711, 0.8369, 0.0007], ["Ga", 0.5087, 0.003, 0.0007], ["Ga", 0.6713, 0.337, 0.0004], ["Ga", 0.8364, 0.6705, 0.0021], ["Ga", 0.839, 0.169, 0.9992], ["N", 0.171, 0.6703, 0.0133], ["N", 0.341, 0.0027, 0.0143], ["N", 0.1707, 0.1644, 0.0136], ["N", 0.3321, 0.4995, 0.014], ["N", 0.5027, 0.8335, 0.0138], ["N", 0.5055, 0.3402, 0.0134], ["N", 0.6704, 0.6712, 0.0149], ["N", 0.8356, 0.0031, 0.0149], ["N", 0.6743, 0.1726, 0.0142], ["N", 0.8384, 0.5027, 0.0135], ["N", 0.0048, 0.835, 0.0147], ["N", 0.0038, 0.3382, 0.0124], ["Ga", 0.1672, 0.6669, 0.056], ["Ga", 0.3343, 0.0002, 0.0565], ["Ga", 0.1674, 0.1667, 0.056], ["Ga", 0.3326, 0.4997, 0.0562], ["Ga", 0.5002, 0.8331, 0.0563], ["Ga", 0.5006, 0.3342, 0.0562], ["Ga", 0.6667, 0.6672, 0.0569], ["Ga", 0.8334, 0.0005, 0.0568], ["Ga", 0.6682, 0.1675, 0.0564], ["Ga", 0.8344, 0.4999, 0.0563], ["Ga", 0.0008, 0.8339, 0.0569], ["Ga", 0.0007, 0.334, 0.0555], ["N", 0.0, 0.5, 0.0704], ["N", 0.1667, 0.8333, 0.0704], ["N", 0.0, 0.0, 0.0704], ["N", 0.1667, 0.3333, 0.0704], ["N", 0.3333, 0.6667, 0.0704], ["N", 0.3333, 0.1667, 0.0704], ["N", 0.5, 0.5, 0.0704], ["N", 0.6667, 0.8333, 0.0704], ["N", 0.5, 0.0, 0.0704], ["N", 0.6667, 0.3333, 0.0704], ["N", 0.8333, 0.6667, 0.0704], ["N", 0.8333, 0.1667, 0.0704], ["Ga", 0.0, 0.5, 0.1129], ["Ga", 0.1667, 0.8333, 0.1129], ["Ga", 0.0, 0.0, 0.1129], ["Ga", 0.1667, 0.3333, 0.1129], ["Ga", 0.3333, 0.6667, 0.1129], ["Ga", 0.3333, 0.1667, 0.1129], ["Ga", 0.5, 0.5, 0.1129], ["Ga", 0.6667, 0.8333, 0.1129], ["Ga", 0.5, 0.0, 0.1129], ["Ga", 0.6667, 0.3333, 0.1129], ["Ga", 0.8333, 0.6667, 0.1129], ["Ga", 0.8333, 0.1667, 0.1129], ["N", 0.1667, 0.6667, 0.1269], ["N", 0.3333, 1.0, 0.1269], ["N", 0.1667, 0.1667, 0.1269], ["N", 0.3333, 0.5, 0.1269], ["N", 0.5, 0.8333, 0.1269], ["N", 0.5, 0.3333, 0.1269], ["N", 0.6667, 0.6667, 0.1269], ["N", 0.8333, 1.0, 0.1269], ["N", 0.6667, 0.1667, 0.1269], ["N", 0.8333, 0.5, 0.1269], ["N", 0.0, 0.8333, 0.1269], ["N", 1.0, 0.3333, 0.1269], ["Ga", 0.1667, 0.6667, 0.1694], ["Ga", 0.3333, 1.0, 0.1694], ["Ga", 0.1667, 0.1667, 0.1694], ["Ga", 0.3333, 0.5, 0.1694], ["Ga", 0.5, 0.8333, 0.1694], ["Ga", 0.5, 0.3333, 0.1694], ["Ga", 0.6667, 0.6667, 0.1694], ["Ga", 0.8333, 1.0, 0.1694], ["Ga", 0.6667, 0.1667, 0.1694], ["Ga", 0.8333, 0.5, 0.1694], ["Ga", 0.0, 0.8333, 0.1694], ["Ga", 1.0, 0.3333, 0.1694], ["N", 0.0, 0.5, 0.1833], ["N", 0.1667, 0.8333, 0.1833], ["N", 0.0, 0.0, 0.1833], ["N", 0.1667, 0.3333, 0.1833], ["N", 0.3333, 0.6667, 0.1833], ["N", 0.3333, 0.1667, 0.1833], ["N", 0.5, 0.5, 0.1833], ["N", 0.6667, 0.8333, 0.1833], ["N", 0.5, 0.0, 0.1833], ["N", 0.6667, 0.3333, 0.1833], ["N", 0.8333, 0.6667, 0.1833], ["N", 0.8333, 0.1667, 0.1833], ["Ga", 0.0, 0.5, 0.2259], ["Ga", 0.1667, 0.8333, 0.2259], ["Ga", 0.0, 0.0, 0.2259], ["Ga", 0.1667, 0.3333, 0.2259], ["Ga", 0.3333, 0.6667, 0.2259], ["Ga", 0.3333, 0.1667, 0.2259], ["Ga", 0.5, 0.5, 0.2259], ["Ga", 0.6667, 0.8333, 0.2259], ["Ga", 0.5, 0.0, 0.2259], ["Ga", 0.6667, 0.3333, 0.2259], ["Ga", 0.8333, 0.6667, 0.2259], ["Ga", 0.8333, 0.1667, 0.2259], ["N", 0.1667, 0.6667, 0.2398], ["N", 0.3333, 1.0, 0.2398], ["N", 0.1667, 0.1667, 0.2398], ["N", 0.3333, 0.5, 0.2398], ["N", 0.5, 0.8333, 0.2398], ["N", 0.5, 0.3333, 0.2398], ["N", 0.6667, 0.6667, 0.2398], ["N", 0.8333, 1.0, 0.2398], ["N", 0.6667, 0.1667, 0.2398], ["N", 0.8333, 0.5, 0.2398], ["N", 0.0, 0.8333, 0.2398], ["N", 1.0, 0.3333, 0.2398], ["H", 0.3333, 1.0, 0.262], ["H", 0.1667, 0.1667, 0.262], ["H", 0.3333, 0.5, 0.262], ["H", 0.5, 0.8333, 0.262], ["H", 0.6667, 0.6667, 0.262], ["H", 0.6667, 0.1667, 0.262], ["H", 0.8333, 0.5, 0.262], ["H", 0.0, 0.8333, 0.262], ["H", 1.0, 0.3333, 0.262], ["Ga", 0.9806, 0.2634, 0.8478], ["Ta", 0.0248, 0.215, 0.7733], ["O", 0.4237, 0.1853, 0.7446], ["O", 0.1531, 0.0651, 0.7021], ["Ga", 0.5445, 0.1717, 0.9414], ["Ta", 0.3235, 0.7902, 0.6763], ["O", 0.0558, 0.8757, 0.7489], ["O", 0.5029, 0.9878, 0.8636], ["O", 0.6758, 0.8447, 0.9597], ["Ga", 0.6847, 0.9961, 0.7711], ["O", 0.8291, 0.2746, 0.8594], ["Ga", 0.8277, 0.8126, 0.94], ["O", 0.2739, 0.7514, 0.7567], ["O", 0.2563, 0.6379, 0.8167], ["O", 0.3755, 0.1972, 0.8208], ["O", 0.8408, 0.8502, 0.7018], ["O", 0.504, 0.4884, 0.6478], ["O", 0.4987, 0.5498, 0.9624], ["Ta", 0.0048, 0.0002, 0.8851], ["O", 0.1648, 0.3045, 0.9598], ["Ga", 0.1888, 0.6936, 0.9415], ["O", 0.952, 0.6606, 0.7078], ["O", 0.2329, 0.7552, 0.905], ["O", 0.4051, 0.0508, 0.915], ["O", 0.8757, 0.6838, 0.6502], ["O", 0.1374, 0.3151, 0.6478], ["O", 0.199, 0.2554, 0.7612], ["O", 0.6958, 0.8228, 0.6543], ["O", 0.5336, 0.9624, 0.7919], ["Ga", 0.6223, 0.235, 0.73], ["O", 0.4922, 0.9845, 0.6537], ["O", 0.8027, 0.5315, 0.9066], ["O", 0.8139, 0.1925, 0.6468], ["O", 0.9559, 0.0872, 0.8516], ["Ga", 0.4044, 0.8972, 0.8956], ["O", 0.0107, 0.5472, 0.9574], ["O", 0.6848, 0.3439, 0.959], ["O", 0.7389, 0.4057, 0.7475], ["O", 0.8021, 0.7759, 0.7993], ["Ta", 0.4934, 0.6577, 0.9322], ["O", 0.6603, 0.8655, 0.742], ["O", 0.2703, 0.8897, 0.8101], ["Ga", 0.8565, 0.1909, 0.7183], ["O", 0.3505, 0.3186, 0.7004], ["O", 0.9708, 0.9757, 0.9614], ["Ga", 0.3647, 0.3169, 0.7412], ["O", 0.1386, 0.0592, 0.9184], ["O", 0.9321, 0.8176, 0.9063], ["O", 0.8574, 0.3732, 0.8059], ["O", 0.4755, 0.4863, 0.7564], ["Ta", 0.5923, 0.6064, 0.7843], ["Ga", 0.8922, 0.4388, 0.7701], ["Ga", 0.2417, 0.4748, 0.8253], ["O", 0.3556, 0.527, 0.9091], ["O", 0.6161, 0.3067, 0.854], ["Ga", 0.9971, 0.968, 0.7249], ["O", 0.7093, 0.141, 0.7468], ["O", 0.3185, 0.1956, 0.6514], ["O", 0.011, 0.0112, 0.6497], ["O", 0.0134, 0.241, 0.6951], ["Ta", 0.226, 0.0198, 0.8241], ["O", 0.99, 0.4879, 0.6501], ["O", 0.1525, 0.9962, 0.8622], ["Ga", 0.2326, 0.3657, 0.8901], ["O", 0.7775, 0.287, 0.6986], ["O", 0.618, 0.2992, 0.6482], ["Ta", 0.702, 0.0153, 0.933], ["O", 0.9803, 0.3387, 0.7547], ["O", 0.5086, 0.1767, 0.6949], ["O", 0.6659, 0.6924, 0.9152], ["O", 0.6086, 0.5497, 0.865], ["O", 0.4627, 0.7692, 0.6974], ["O", 0.7449, 0.657, 0.7528], ["Ga", 0.6507, 0.161, 0.6691], ["Ga", 0.7759, 0.5581, 0.724], ["O", 0.3793, 0.1596, 0.9612], ["Ta", 0.4874, 0.3844, 0.8418], ["Ga", 0.3263, 0.077, 0.7116], ["Ga", 0.1533, 0.1832, 0.6719], ["O", 0.5295, 0.8508, 0.9166], ["O", 0.1491, 0.4155, 0.861], ["Ga", 0.2501, 0.0101, 0.9371], ["O", 0.8276, 0.6663, 0.962], ["O", 0.0793, 0.3096, 0.8108], ["Ga", 0.6411, 0.1621, 0.8704], ["O", 0.7106, 0.0328, 0.6942], ["O", 0.1682, 0.8037, 0.6519], ["Ta", 0.3644, 0.7888, 0.7915], ["O", 0.8629, 0.8432, 0.8582], ["O", 0.8488, 0.0586, 0.7949], ["O", 0.1872, 0.8489, 0.9599], ["O", 0.8724, 0.5928, 0.851], ["Ga", 0.0388, 0.1514, 0.9409], ["O", 0.1661, 0.6483, 0.6965], ["O", 0.8368, 0.9914, 0.912], ["Ga", 0.9829, 0.325, 0.6641], ["Ga", 0.0119, 0.6446, 0.6708], ["Ta", 0.5002, 0.3556, 0.6725], ["Ga", 0.8327, 0.5161, 0.944], ["Ga", 0.8701, 0.84, 0.6625], ["O", 0.8518, 0.1449, 0.9589], ["Ga", 0.9163, 0.7492, 0.7732], ["O", 0.3481, 0.3199, 0.8702], ["O", 0.5651, 0.0336, 0.962], ["O", 0.0623, 0.212, 0.901], ["Ta", 0.6559, 0.8538, 0.7021], ["O", 0.9334, 0.0781, 0.7414], ["O", 0.3284, 0.6783, 0.6472], ["Ga", 0.8002, 0.4135, 0.8384], ["O", 0.5043, 0.714, 0.7899], ["O", 0.638, 0.4792, 0.6977], ["O", 0.071, 0.005, 0.8048], ["O", 0.6251, 0.4867, 0.8087], ["Ga", 0.8881, 0.9417, 0.821], ["O", 0.3342, 0.6758, 0.9588], ["O", 0.991, 0.6317, 0.766], ["O", 0.401, 0.471, 0.8188], ["Ga", 0.1282, 0.7422, 0.7323], ["O", 0.2801, 0.8972, 0.7089], ["O", 0.6757, 0.1533, 0.912], ["Ta", 0.7921, 0.6537, 0.8789]]}, "structure_after_r2scan": {"lattice_angstrom": [[9.567, 5.524, 0.0], [-9.567, 5.524, 0.0], [0.0, 0.0, 45.99]], "sites_fractional": [["Ga", 0.9974, 0.4976, 0.6091], ["Ga", 0.1642, 0.8304, 0.6116], ["Ga", 0.0026, 0.0049, 0.6092], ["Ga", 0.165, 0.3321, 0.6085], ["Ga", 0.3301, 0.6646, 0.6082], ["Ga", 0.3304, 0.1685, 0.6114], ["Ga", 0.4993, 0.4997, 0.6084], ["Ga", 0.6659, 0.8309, 0.6135], ["Ga", 0.4951, 0.9951, 0.6126], ["Ga", 0.6592, 0.3281, 0.6091], ["Ga", 0.8349, 0.6646, 0.61], ["Ga", 0.8268, 0.1653, 0.6084], ["N", 0.1623, 0.665, 0.5954], ["N", 0.3304, 0.9993, 0.5981], ["N", 0.1668, 0.1673, 0.5952], ["N", 0.3318, 0.4991, 0.5956], ["N", 0.5022, 0.8329, 0.5972], ["N", 0.4955, 0.3312, 0.5951], ["N", 0.6689, 0.6681, 0.5968], ["N", 0.8304, 0.9981, 0.597], ["N", 0.6576, 0.1609, 0.5956], ["N", 0.829, 0.4961, 0.5965], ["N", 0.0007, 0.8346, 0.5964], ["N", 0.9973, 0.3322, 0.5953], ["Ga", 0.1659, 0.6669, 0.5534], ["Ga", 0.3333, 0.0001, 0.5548], ["Ga", 0.1672, 0.1666, 0.5533], ["Ga", 0.3331, 0.4998, 0.5533], ["Ga", 0.5017, 0.8345, 0.5544], ["Ga", 0.499, 0.3325, 0.5534], ["Ga", 0.6675, 0.6679, 0.5541], ["Ga", 0.8324, 0.9991, 0.5542], ["Ga", 0.6646, 0.1654, 0.5536], ["Ga", 0.8325, 0.4995, 0.5537], ["Ga", 0.0008, 0.8337, 0.554], ["Ga", 0.9997, 0.3334, 0.5532], ["N", 0.0, 0.5, 0.5397], ["N", 0.1667, 0.8333, 0.5397], ["N", 0.0, 0.0, 0.5397], ["N", 0.1667, 0.3333, 0.5397], ["N", 0.3333, 0.6667, 0.5397], ["N", 0.3333, 0.1667, 0.5397], ["N", 0.5, 0.5, 0.5397], ["N", 0.6667, 0.8333, 0.5397], ["N", 0.5, 0.0, 0.5397], ["N", 0.6667, 0.3333, 0.5397], ["N", 0.8333, 0.6667, 0.5397], ["N", 0.8333, 0.1667, 0.5397], ["Ga", 0.0, 0.5, 0.4971], ["Ga", 0.1667, 0.8333, 0.4971], ["Ga", 0.0, 0.0, 0.4971], ["Ga", 0.1667, 0.3333, 0.4971], ["Ga", 0.3333, 0.6667, 0.4971], ["Ga", 0.3333, 0.1667, 0.4971], ["Ga", 0.5, 0.5, 0.4971], ["Ga", 0.6667, 0.8333, 0.4971], ["Ga", 0.5, 0.0, 0.4971], ["Ga", 0.6667, 0.3333, 0.4971], ["Ga", 0.8333, 0.6667, 0.4971], ["Ga", 0.8333, 0.1667, 0.4971], ["N", 0.1667, 0.6667, 0.4832], ["N", 0.3333, 1.0, 0.4832], ["N", 0.1667, 0.1667, 0.4832], ["N", 0.3333, 0.5, 0.4832], ["N", 0.5, 0.8333, 0.4832], ["N", 0.5, 0.3333, 0.4832], ["N", 0.6667, 0.6667, 0.4832], ["N", 0.8333, 1.0, 0.4832], ["N", 0.6667, 0.1667, 0.4832], ["N", 0.8333, 0.5, 0.4832], ["N", 0.0, 0.8333, 0.4832], ["N", 1.0, 0.3333, 0.4832], ["Ga", 0.1667, 0.6667, 0.4407], ["Ga", 0.3333, 1.0, 0.4407], ["Ga", 0.1667, 0.1667, 0.4407], ["Ga", 0.3333, 0.5, 0.4407], ["Ga", 0.5, 0.8333, 0.4407], ["Ga", 0.5, 0.3333, 0.4407], ["Ga", 0.6667, 0.6667, 0.4407], ["Ga", 0.8333, 1.0, 0.4407], ["Ga", 0.6667, 0.1667, 0.4407], ["Ga", 0.8333, 0.5, 0.4407], ["Ga", 0.0, 0.8333, 0.4407], ["Ga", 1.0, 0.3333, 0.4407], ["N", 0.0, 0.5, 0.4267], ["N", 0.1667, 0.8333, 0.4267], ["N", 0.0, 0.0, 0.4267], ["N", 0.1667, 0.3333, 0.4267], ["N", 0.3333, 0.6667, 0.4267], ["N", 0.3333, 0.1667, 0.4267], ["N", 0.5, 0.5, 0.4267], ["N", 0.6667, 0.8333, 0.4267], ["N", 0.5, 0.0, 0.4267], ["N", 0.6667, 0.3333, 0.4267], ["N", 0.8333, 0.6667, 0.4267], ["N", 0.8333, 0.1667, 0.4267], ["Ga", 0.0, 0.5, 0.3842], ["Ga", 0.1667, 0.8333, 0.3842], ["Ga", 0.0, 0.0, 0.3842], ["Ga", 0.1667, 0.3333, 0.3842], ["Ga", 0.3333, 0.6667, 0.3842], ["Ga", 0.3333, 0.1667, 0.3842], ["Ga", 0.5, 0.5, 0.3842], ["Ga", 0.6667, 0.8333, 0.3842], ["Ga", 0.5, 0.0, 0.3842], ["Ga", 0.6667, 0.3333, 0.3842], ["Ga", 0.8333, 0.6667, 0.3842], ["Ga", 0.8333, 0.1667, 0.3842], ["N", 0.1667, 0.6667, 0.3703], ["N", 0.3333, 1.0, 0.3703], ["N", 0.1667, 0.1667, 0.3703], ["N", 0.3333, 0.5, 0.3703], ["N", 0.5, 0.8333, 0.3703], ["N", 0.5, 0.3333, 0.3703], ["N", 0.6667, 0.6667, 0.3703], ["N", 0.8333, 1.0, 0.3703], ["N", 0.6667, 0.1667, 0.3703], ["N", 0.8333, 0.5, 0.3703], ["N", 0.0, 0.8333, 0.3703], ["N", 1.0, 0.3333, 0.3703], ["H", 0.3333, 1.0, 0.3481], ["H", 0.1667, 0.1667, 0.3481], ["H", 0.3333, 0.5, 0.3481], ["H", 0.5, 0.8333, 0.3481], ["H", 0.6667, 0.6667, 0.3481], ["H", 0.6667, 0.1667, 0.3481], ["H", 0.8333, 0.5, 0.3481], ["H", 0.0, 0.8333, 0.3481], ["H", 1.0, 0.3333, 0.3481], ["Ga", 0.0041, 0.5047, 0.9986], ["Ga", 0.1709, 0.8379, 0.0008], ["Ga", 0.9973, 0.9966, 0.0012], ["Ga", 0.1686, 0.3308, 0.9982], ["Ga", 0.3348, 0.6657, 0.9994], ["Ga", 0.3395, 0.169, 0.0001], ["Ga", 0.5007, 0.5052, 0.0004], ["Ga", 0.669, 0.8357, 0.0008], ["Ga", 0.5066, 0.0015, 0.001], ["Ga", 0.6691, 0.335, 0.0003], ["Ga", 0.8345, 0.6689, 0.0019], ["Ga", 0.8372, 0.1676, 0.9992], ["N", 0.1692, 0.6689, 0.0133], ["N", 0.3395, 0.0017, 0.0144], ["N", 0.169, 0.1633, 0.0135], ["N", 0.3307, 0.4984, 0.014], ["N", 0.5008, 0.8322, 0.0139], ["N", 0.5039, 0.3387, 0.0134], ["N", 0.6686, 0.6699, 0.0148], ["N", 0.8337, 0.002, 0.015], ["N", 0.6726, 0.1711, 0.0142], ["N", 0.8364, 0.5011, 0.0135], ["N", 0.0031, 0.8335, 0.0147], ["N", 0.0024, 0.337, 0.0124], ["Ga", 0.167, 0.6667, 0.056], ["Ga", 0.3342, 0.0003, 0.0566], ["Ga", 0.1672, 0.1665, 0.056], ["Ga", 0.3323, 0.4995, 0.0561], ["Ga", 0.4999, 0.8329, 0.0564], ["Ga", 0.5005, 0.3343, 0.0562], ["Ga", 0.6666, 0.6672, 0.0568], ["Ga", 0.8331, 0.0004, 0.0568], ["Ga", 0.6681, 0.1674, 0.0565], ["Ga", 0.8341, 0.4998, 0.0563], ["Ga", 0.0007, 0.8337, 0.0568], ["Ga", 0.0005, 0.3339, 0.0555], ["N", 0.0, 0.5, 0.0704], ["N", 0.1667, 0.8333, 0.0704], ["N", 0.0, 0.0, 0.0704], ["N", 0.1667, 0.3333, 0.0704], ["N", 0.3333, 0.6667, 0.0704], ["N", 0.3333, 0.1667, 0.0704], ["N", 0.5, 0.5, 0.0704], ["N", 0.6667, 0.8333, 0.0704], ["N", 0.5, 0.0, 0.0704], ["N", 0.6667, 0.3333, 0.0704], ["N", 0.8333, 0.6667, 0.0704], ["N", 0.8333, 0.1667, 0.0704], ["Ga", 0.0, 0.5, 0.1129], ["Ga", 0.1667, 0.8333, 0.1129], ["Ga", 0.0, 0.0, 0.1129], ["Ga", 0.1667, 0.3333, 0.1129], ["Ga", 0.3333, 0.6667, 0.1129], ["Ga", 0.3333, 0.1667, 0.1129], ["Ga", 0.5, 0.5, 0.1129], ["Ga", 0.6667, 0.8333, 0.1129], ["Ga", 0.5, 0.0, 0.1129], ["Ga", 0.6667, 0.3333, 0.1129], ["Ga", 0.8333, 0.6667, 0.1129], ["Ga", 0.8333, 0.1667, 0.1129], ["N", 0.1667, 0.6667, 0.1269], ["N", 0.3333, 1.0, 0.1269], ["N", 0.1667, 0.1667, 0.1269], ["N", 0.3333, 0.5, 0.1269], ["N", 0.5, 0.8333, 0.1269], ["N", 0.5, 0.3333, 0.1269], ["N", 0.6667, 0.6667, 0.1269], ["N", 0.8333, 1.0, 0.1269], ["N", 0.6667, 0.1667, 0.1269], ["N", 0.8333, 0.5, 0.1269], ["N", 0.0, 0.8333, 0.1269], ["N", 1.0, 0.3333, 0.1269], ["Ga", 0.1667, 0.6667, 0.1694], ["Ga", 0.3333, 1.0, 0.1694], ["Ga", 0.1667, 0.1667, 0.1694], ["Ga", 0.3333, 0.5, 0.1694], ["Ga", 0.5, 0.8333, 0.1694], ["Ga", 0.5, 0.3333, 0.1694], ["Ga", 0.6667, 0.6667, 0.1694], ["Ga", 0.8333, 1.0, 0.1694], ["Ga", 0.6667, 0.1667, 0.1694], ["Ga", 0.8333, 0.5, 0.1694], ["Ga", 0.0, 0.8333, 0.1694], ["Ga", 1.0, 0.3333, 0.1694], ["N", 0.0, 0.5, 0.1833], ["N", 0.1667, 0.8333, 0.1833], ["N", 0.0, 0.0, 0.1833], ["N", 0.1667, 0.3333, 0.1833], ["N", 0.3333, 0.6667, 0.1833], ["N", 0.3333, 0.1667, 0.1833], ["N", 0.5, 0.5, 0.1833], ["N", 0.6667, 0.8333, 0.1833], ["N", 0.5, 0.0, 0.1833], ["N", 0.6667, 0.3333, 0.1833], ["N", 0.8333, 0.6667, 0.1833], ["N", 0.8333, 0.1667, 0.1833], ["Ga", 0.0, 0.5, 0.2259], ["Ga", 0.1667, 0.8333, 0.2259], ["Ga", 0.0, 0.0, 0.2259], ["Ga", 0.1667, 0.3333, 0.2259], ["Ga", 0.3333, 0.6667, 0.2259], ["Ga", 0.3333, 0.1667, 0.2259], ["Ga", 0.5, 0.5, 0.2259], ["Ga", 0.6667, 0.8333, 0.2259], ["Ga", 0.5, 0.0, 0.2259], ["Ga", 0.6667, 0.3333, 0.2259], ["Ga", 0.8333, 0.6667, 0.2259], ["Ga", 0.8333, 0.1667, 0.2259], ["N", 0.1667, 0.6667, 0.2398], ["N", 0.3333, 1.0, 0.2398], ["N", 0.1667, 0.1667, 0.2398], ["N", 0.3333, 0.5, 0.2398], ["N", 0.5, 0.8333, 0.2398], ["N", 0.5, 0.3333, 0.2398], ["N", 0.6667, 0.6667, 0.2398], ["N", 0.8333, 1.0, 0.2398], ["N", 0.6667, 0.1667, 0.2398], ["N", 0.8333, 0.5, 0.2398], ["N", 0.0, 0.8333, 0.2398], ["N", 1.0, 0.3333, 0.2398], ["H", 0.3333, 1.0, 0.262], ["H", 0.1667, 0.1667, 0.262], ["H", 0.3333, 0.5, 0.262], ["H", 0.5, 0.8333, 0.262], ["H", 0.6667, 0.6667, 0.262], ["H", 0.6667, 0.1667, 0.262], ["H", 0.8333, 0.5, 0.262], ["H", 0.0, 0.8333, 0.262], ["H", 1.0, 0.3333, 0.262], ["Ga", 0.9739, 0.2573, 0.8487], ["Ta", 0.018, 0.216, 0.7735], ["O", 0.4181, 0.1874, 0.7447], ["O", 0.1505, 0.0675, 0.7026], ["Ga", 0.5394, 0.1684, 0.9415], ["Ta", 0.3208, 0.7891, 0.6765], ["O", 0.0504, 0.8766, 0.7489], ["O", 0.4921, 0.982, 0.8636], ["O", 0.6698, 0.8401, 0.9599], ["Ga", 0.68, 0.9934, 0.7714], ["O", 0.8207, 0.2667, 0.8595], ["Ga", 0.821, 0.8084, 0.9401], ["O", 0.2686, 0.7525, 0.7573], ["O", 0.246, 0.6274, 0.8155], ["O", 0.3654, 0.1892, 0.8217], ["O", 0.8395, 0.8521, 0.7019], ["O", 0.506, 0.4887, 0.6478], ["O", 0.4937, 0.544, 0.9622], ["Ta", 0.9994, 0.9946, 0.8858], ["O", 0.1601, 0.3022, 0.9596], ["Ga", 0.1837, 0.6895, 0.9418], ["O", 0.9493, 0.6599, 0.708], ["O", 0.2262, 0.7486, 0.905], ["O", 0.399, 0.0457, 0.9151], ["O", 0.8753, 0.6855, 0.6503], ["O", 0.1348, 0.3137, 0.648], ["O", 0.1917, 0.2548, 0.7613], ["O", 0.6959, 0.8243, 0.654], ["O", 0.5285, 0.9573, 0.7921], ["Ga", 0.6179, 0.2356, 0.7305], ["O", 0.4898, 0.9853, 0.6536], ["O", 0.7941, 0.5239, 0.9067], ["O", 0.8129, 0.1957, 0.6471], ["O", 0.9511, 0.0813, 0.852], ["Ga", 0.3977, 0.8915, 0.896], ["O", 0.0064, 0.5434, 0.9573], ["O", 0.6814, 0.3402, 0.9589], ["O", 0.7357, 0.4057, 0.748], ["O", 0.793, 0.771, 0.8002], ["Ta", 0.4872, 0.6531, 0.9323], ["O", 0.6561, 0.8643, 0.7421], ["O", 0.2659, 0.8813, 0.8119], ["Ga", 0.8514, 0.1919, 0.7187], ["O", 0.3464, 0.3222, 0.7], ["O", 0.9643, 0.9712, 0.9617], ["Ga", 0.3576, 0.318, 0.7411], ["O", 0.1327, 0.0557, 0.9191], ["O", 0.9265, 0.8121, 0.9068], ["O", 0.8535, 0.3726, 0.8066], ["O", 0.472, 0.487, 0.7559], ["Ta", 0.5875, 0.6031, 0.7847], ["Ga", 0.8883, 0.4404, 0.771], ["Ga", 0.2339, 0.4678, 0.8259], ["O", 0.3504, 0.5247, 0.9088], ["O", 0.6088, 0.3009, 0.854], ["Ga", 0.9936, 0.9712, 0.7253], ["O", 0.7033, 0.139, 0.7472], ["O", 0.3185, 0.1974, 0.6511], ["O", 0.0121, 0.012, 0.6499], ["O", 0.0097, 0.246, 0.696], ["Ta", 0.2195, 0.0099, 0.8257], ["O", 0.9894, 0.4891, 0.6501], ["O", 0.146, 0.9877, 0.8637], ["Ga", 0.2266, 0.3605, 0.8908], ["O", 0.7692, 0.2855, 0.6993], ["O", 0.6155, 0.2985, 0.6484], ["Ta", 0.6962, 0.0115, 0.9333], ["O", 0.9755, 0.3412, 0.7551], ["O", 0.5023, 0.1755, 0.6952], ["O", 0.6595, 0.6882, 0.915], ["O", 0.6015, 0.5442, 0.8649], ["O", 0.4615, 0.7696, 0.697], ["O", 0.7414, 0.6578, 0.7531], ["Ga", 0.6473, 0.1607, 0.6695], ["Ga", 0.7738, 0.5587, 0.7247], ["O", 0.3747, 0.1565, 0.9612], ["Ta", 0.4787, 0.3772, 0.8419], ["Ga", 0.3219, 0.0751, 0.7124], ["Ga", 0.1571, 0.1861, 0.6721], ["O", 0.5245, 0.8469, 0.9164], ["O", 0.1423, 0.41, 0.8617], ["Ga", 0.245, 0.0066, 0.9374], ["O", 0.8234, 0.6626, 0.9619], ["O", 0.0715, 0.3026, 0.8116], ["Ga", 0.632, 0.1563, 0.8704], ["O", 0.7082, 0.0329, 0.6941], ["O", 0.1664, 0.8039, 0.6517], ["Ta", 0.3578, 0.7845, 0.7922], ["O", 0.8558, 0.8373, 0.859], ["O", 0.8455, 0.0549, 0.7949], ["O", 0.1834, 0.8453, 0.9601], ["O", 0.8656, 0.5886, 0.8514], ["Ga", 0.0329, 0.1475, 0.9412], ["O", 0.1636, 0.6469, 0.6962], ["O", 0.8302, 0.9855, 0.9126], ["Ga", 0.983, 0.3269, 0.6644], ["Ga", 0.0108, 0.6455, 0.6709], ["Ta", 0.4989, 0.3562, 0.6729], ["Ga", 0.8284, 0.5126, 0.9438], ["Ga", 0.8694, 0.8417, 0.6627], ["O", 0.848, 0.1427, 0.9589], ["Ga", 0.9122, 0.7522, 0.774], ["O", 0.3415, 0.3146, 0.871], ["O", 0.5599, 0.0301, 0.962], ["O", 0.055, 0.2064, 0.9012], ["Ta", 0.6543, 0.8542, 0.7023], ["O", 0.9271, 0.0794, 0.7414], ["O", 0.3261, 0.6785, 0.6472], ["Ga", 0.7938, 0.4088, 0.8391], ["O", 0.4993, 0.71, 0.7905], ["O", 0.6364, 0.4791, 0.6981], ["O", 0.062, 0.9861, 0.806], ["O", 0.6167, 0.4796, 0.8087], ["Ga", 0.8812, 0.9367, 0.8218], ["O", 0.33, 0.6726, 0.9589], ["O", 0.9852, 0.6329, 0.7663], ["O", 0.3918, 0.4623, 0.819], ["Ga", 0.123, 0.7429, 0.733], ["O", 0.2731, 0.8949, 0.709], ["O", 0.6696, 0.1471, 0.9118], ["Ta", 0.7839, 0.6479, 0.8792]]}, "definitions": "The barrier for holes is the channel's valence edge less the insulator's, and that for electrons is the insulator's conduction edge less the channel's. By our own rule, the glass's valence edge passes over one filled level for every 20 anions, which in oxides usually puts it 0.2 to 0.7 eV under the highest, and with nitrogen can put it further. Its conduction edge passes over up to as many empty levels that are spread over fewer than ten atoms.", "notes_on_the_results": {"known_limit": "Against 12 measured cases on GaN and SiC, ten of this method's conduction edges were within about 0.8 eV, as often high as low. MgO's was about 3 eV too low, and that of an oxide of Al and Ti 1.5 eV too high. So a change in the barrier for electrons between insulators was no better than predicting none. "}, "run_times": ["r²SCAN and HSE06 on the channel's crystal (4 atoms): 11 s on 16 vCPUs (Intel Xeon).", "melt, quench and vibrations of the glass with PET-MAD, 6 runs (112 atoms): 1,640 to 2,777 s each on 4 vCPUs (AMD EPYC).", "r²SCAN relaxation of the glass in the DFT code, 6 runs (112 atoms): 153 to 510 s each on 16 vCPUs (AMD EPYC, Intel Xeon).", "levels of the glass in the DFT code, once with HSE06 and twice with dielectric-dependent PBE0, 6 runs (112 atoms): 334 to 880 s each on 16 vCPUs (AMD EPYC, Intel Xeon).", "melt and quench of the insulator on the channel with PET-MAD, 10 runs (289 atoms): 1,078 to 2,201 s each on 16 vCPUs (AMD EPYC).", "r²SCAN relaxation of the stack in the DFT code, 10 runs (379 atoms): 323 to 962 s each on 16 vCPUs (AMD EPYC, Intel Xeon)."]}